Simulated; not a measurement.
{"formula": "Cs6Br2Cl3F", "space_group": "C2/m", "property": "relaxed structure and formation energy", "method": {"name": "r²SCAN+rVV10", "program": "dft"}, "notes": ["A learned potential took the relaxation's first steps, and DFT finished it. No distortion of lower symmetry was looked for, except any that an order of spins or orbitals brings, so the crystal may be unstable against one.", "The hull is built from a list of measured and predicted phases of these elements, in the same method. Most of those were relaxed by a learned potential and then loosely by DFT, which in a few left the potential's cell as it was.", "A label such as Cs1 counts that element's sites, in the structure's order.", "The formation energy is relative to bcc Cs, solid Br₂, Cl₂ molecules and F₂ molecules.", "Our list of phases has no other structure of this formula, so none was compared.", "The gap of a halide in r²SCAN+rVV10 is typically 25 to 35% too narrow, by our tests."], "values": {"formation_energy_eV_per_atom": -2.271, "energy_above_hull_meV_per_atom": 73, "cohesive_energy_eV_per_atom": 3.31, "band_gap_eV": 5.06, "gap_is_direct": true, "least_direct_gap_eV": 5.06, "density_g_per_cm3": 3.69, "volume_Å3_per_atom": 40.61, "magnetic_order": "none", "dimensions_of_bonding": 3, "is_polar": false, "nearest_neighbours_Å": {"Cs–F": 3.12, "Cs–Cl": 3.38, "Cs–Br": 3.48}, "neighbours": {"Cs1": "1 F at 3.12 Å, 3 Cl (2 at 3.38 and 1 at 3.59 Å) and 2 Br at 3.51 Å [CsFCl₃Br₂ octahedron, angles 83 to 98°]", "Cs2": "3 Cl (1 at 3.39 and 2 at 3.40 Å) and 3 Br at 3.53 Å [CsCl₃Br₃ octahedron, angles 87 to 95°]", "Cs3": "2 F at 3.26 Å, 3 Cl (1 at 3.45 and 2 at 3.64 Å) and 1 Br at 3.48 Å [CsF₂Cl₃Br octahedron, angles 84 to 96°]", "Br": "6 Cs (1 at 3.48, 2 at 3.51 and 3 at 3.53 Å)", "Cl1": "6 Cs (2 at 3.39 and 4 at 3.64 Å)", "Cl2": "6 Cs at 3.38 to 3.59 Å", "F": "6 Cs (2 at 3.12 and 4 at 3.26 Å)"}, "lowest_mixture_of_other_formulas": [{"formula": "CsCl", "space_group": "Pm-3m", "share_of_atoms": 0.5, "formation_energy_eV_per_atom": -2.341, "structure_is_from": "the Materials Project"}, {"formula": "CsBr", "space_group": "Pm-3m", "share_of_atoms": 0.333, "formation_energy_eV_per_atom": -2.06, "structure_is_from": "the Materials Project"}, {"formula": "CsF", "space_group": "Fm-3m", "share_of_atoms": 0.167, "formation_energy_eV_per_atom": -2.919, "structure_is_from": "the Materials Project"}], "energy_above_that_mixture_meV_per_atom": 73}, "structure": {"cell": {"a": 21.094, "b": 4.855, "c": 9.777, "beta": 103.21}, "sites": [["Cs", "4i", 0.1517, 0, 0.5686], ["Cs", "4i", 0.1649, 0, 0.0964], ["Cs", "4i", 0.494, 0, 0.7198], ["Br", "4i", 0.3369, 0, 0.1671], ["Cl", "2a", 0, 0, 0], ["Cl", "4i", 0.3265, 0, 0.6567], ["F", "2c", 0, 0, 0.5]], "relaxed_in": "r²SCAN+rVV10", "before_relaxation": {"source": "a calculated one from the Alexandria database", "space_group": "C2/m", "cell": {"a": 21.583, "b": 4.959, "c": 10.058, "beta": 103.07}, "sites": [["Cs", "4i", 0.1533, 0, 0.5686], ["Cs", "4i", 0.1631, 0, 0.0948], ["Cs", "4i", 0.4968, 0, 0.723], ["Br", "4i", 0.3346, 0, 0.1675], ["Cl", "2a", 0, 0, 0], ["Cl", "4i", 0.332, 0, 0.6602], ["F", "2c", 0, 0, 0.5]]}}, "notes_on_the_results": {"notes": ["No moments survive from a start with parallel spins.", "The band gap is direct, at Γ."], "on_the_method": {"known_error": "On compounds with a large volume per atom in our tests, it missed measured formation enthalpies by 0.06 eV per atom and volumes by 1.7% on average. Its competing phases and elements may have used any of our builds. Put on one zero, their energies agreed within 0.13 meV per atom in nine of ten, but about one magnetic run in fifty ended in another state."}}, "run_times": {"relaxation_and_ground_state": ["The learned potential PET-MAD, first guess at the structure, which DFT may not use (12 atoms): 15 s on 4 vCPUs (AMD EPYC).", "r²SCAN+rVV10 single point (12 atoms, 25 k-points, spin-polarised): 20 s on 4 vCPUs (Intel Xeon).", "r²SCAN+rVV10 relaxation, 2 runs (12 atoms): 6 s (25 k-points, 7 steps) and 18 s (96 k-points, 2 steps) on 16 vCPUs.", "r²SCAN+rVV10 single point with band energies (12 atoms, 25 k-points, bands at 55 k-points): 12 s on 16 vCPUs (Intel Xeon).", "r²SCAN+rVV10 single point with band energies (12 atoms, 25 k-points, bands at 10 k-points): 22 s on 4 vCPUs (Intel Xeon).", "Together these used 13 vCPU-minutes."]}}